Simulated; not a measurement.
{"reaction": "Sc(tBu)Cl2 → ScCl2 + tBu", "what": "Loss of tBu from (tert-butyl)dichloroscandium as a radical, in the gas", "ligands": {"tBu": "tert-butyl"}, "about": "Each species is calculated as one uncharged molecule in vacuum, in its lowest form found, whatever its form in a real solid, liquid or vapour. Molecules are chosen to fill series, and some have never been made.", "series": ["Loss of tBu from M(tBu)Cl2 as a radical, in the gas", "Loss of X from ScCl2X as a radical, in the gas", "Loss of tBu from Sc(tBu)Z2 as a radical, in the gas"], "method": {"program": "The DFT code, in Gaussian basis sets, with all electrons and scalar relativity (X2C).", "structures": "Shapes, conformers and spins were searched with the learned potential OrbMol-v2. The lowest few of each spin were then relaxed in PBE0-D3(BJ), which also gave the harmonic vibrations. That used x2c-TZVPPall on C and H, and the energies' basis on other atoms.", "energies": "Single points on those structures, each with a search for lower electronic states, in x2c-TZVPPall (quadruple zeta from K on) with added diffuse functions, and with no counterpoise correction. Open shells are unrestricted, and so is a singlet where that lowers it. Each species has the spin that is lowest in ωB97M-V, which is the main method. ωB97M(2) is a double hybrid. Its second-order term can fail badly for a partly filled d shell, above all in the first row.", "CCSD(T)": "On restricted Hartree–Fock orbitals, in x2c-TZVPPall, plus MP2's change on going to x2c-QZVPPall with added diffuse functions. Hf to Hg instead have cc-pwCVTZ-PP and cc-pwCVQZ-PP, with core potentials. The valence is correlated, with any shells just under it, and the rest is frozen. It isn't extrapolated to a complete basis.", "thermal_terms": "An ideal gas at 1 bar, of rigid rotors with PBE0-D3(BJ)'s unscaled harmonic vibrations. The entropy of modes under about 100 cm⁻¹ is damped by Grimme's formula. Only one conformer counts, so entropies and free energies of floppy molecules are rough. All the methods share these terms, and the spin–orbit shift.", "charges_and_bond_orders": "Intrinsic charges and spin populations come from the DFT code's own form of intrinsic atomic orbitals, and bond orders are Wiberg–Mayer indices in similar orbitals.", "spin_orbit_coupling": "Only degenerate radicals' first-order lowering is counted, from their PBE0 orbitals, or for a free atom from the DFT code's built-in PBE atom."}, "check_against_measurements": "This reaction counts as unchecked, as the check had too few cases like it. On 30 measured transition metals' bond enthalpies (nearly all to F, Cl or methyl, and none of them to Zr or Hf), ωB97M-V is off by a mean of 18 kJ/mol (4.8%), and passes the marks that were set beforehand.", "check_of_the_search": "Of 139 random reactions that were searched again, with 2.5 times the effort and other random starts, 0 of 263 species and 2 of 32 saddles came out over 4 kJ/mol lower. The largest fall in a barrier was 41 kJ/mol (13%). The reaction enthalpies moved by a mean of 0.1 kJ/mol (0.04%). That leaves out 1 whose repeat hadn't ended.", "products_less_reactants": {"enthalpy_at_298_K_kJ_per_mol": {"ωB97M-V": 245.5, "PBE0-D3(BJ)": 240.6, "r²SCAN-D4": 235.6, "ωB97M(2)": 255.0, "CCSD(T)": 267.8}, "agreement": "The 5 values agree on its sign. They span 32 kJ/mol, or 13% of ωB97M-V's.", "its_parts_kJ_per_mol": {"ωB97M-V electronic energy": 251.4, "spin–orbit shift": 0.0, "PBE0-D3(BJ) zero-point energy": -6.6, "heating to 298 K": 0.7}, "PBE0-D3(BJ)_entropy_at_298_K_J_per_mol_K": 178, "ωB97M-V_Gibbs_energy_at_1_bar_kJ_per_mol": {"298 K": 193, "500 K": 155, "700 K": 118}, "D3(BJ)_dispersion's_part_of_PBE0's_value_kJ_per_mol": 17.3}, "the_broken_bond_in_PBE0-D3(BJ)": {"ligand": "tBu", "distances_Å": {"Sc–C": 2.123}, "bond_order": 0.76, "relaxed_force_constant_N_per_m": 191, "ligand's_intrinsic_charge_e": -0.28, "ligand's_Bader_charge_e": -0.46, "electronic_energy_to_part_the_unrelaxed_fragments_kJ_per_mol": 277, "their_relaxation_afterwards_kJ_per_mol": {"the rest": -2, "the ligand": -29}}, "ceilings_on_the_rate": {"method": "A rough ceiling, as no path was searched: the equilibrium constant, times the rate at which the two products would rejoin if every collision of hard spheres 5 Å across did so, and at most kT/h. A barrier to rejoining, a change of spin or the need to line up makes the real rate lower, perhaps by powers of ten. It's the forward rate alone, in the high-pressure limit, so a small molecule at a reactor's pressure can be far slower, and a surface far faster. The rates aren't checked against measurements, and an error of 10 kJ/mol changes one 8-fold at 300 °C. The methods share their entropies, whose error can be tenfold too, and isn't in the spread.", "200 °C": {"log10_of_the_rate_per_s": {"ωB97M-V": -7.9, "PBE0-D3(BJ)": -7.3, "r²SCAN-D4": -6.8, "ωB97M(2)": -8.9, "CCSD(T)": -10.3}, "spread_across_methods_in_powers_of_ten": 3.6, "in_ωB97M-V": {"set_by": "the products' parting", "ΔH_kJ_per_mol": 243, "log10_of_the_prefactor_of_exp(−ΔH/RT)_per_s": 19.0}}, "300 °C": {"log10_of_the_rate_per_s": {"ωB97M-V": -3.1, "PBE0-D3(BJ)": -2.7, "r²SCAN-D4": -2.2, "ωB97M(2)": -4.0, "CCSD(T)": -5.2}, "spread_across_methods_in_powers_of_ten": 2.9, "in_ωB97M-V": {"set_by": "the products' parting", "ΔH_kJ_per_mol": 242, "log10_of_the_prefactor_of_exp(−ΔH/RT)_per_s": 18.9}}, "400 °C": {"log10_of_the_rate_per_s": {"ωB97M-V": 0.2, "PBE0-D3(BJ)": 0.6, "r²SCAN-D4": 1.0, "ωB97M(2)": -0.6, "CCSD(T)": -1.5}, "spread_across_methods_in_powers_of_ten": 2.5, "in_ωB97M-V": {"set_by": "the products' parting", "ΔH_kJ_per_mol": 240, "log10_of_the_prefactor_of_exp(−ΔH/RT)_per_s": 18.8}}}, "species": [{"species": "Sc(tBu)Cl2", "name": "(tert-butyl)dichloroscandium", "formula": "C4H9Cl2Sc", "spin": "singlet", "starts_relaxed": {"by the learned potential": 24, "by DFT, until clearly higher": 2}, "in_PBE0-D3(BJ)": {"bonds_to_the_centre": [{"ligand": "tBu", "count": 1, "distances_Å": {"Sc–C": 2.123}, "bond_order": 0.76, "relaxed_force_constant_N_per_m": 191, "ligand's_intrinsic_charge_e": -0.28}, {"ligand": "Cl", "count": 2, "distances_Å": {"Sc–Cl": 2.311}, "bond_order": 0.84, "relaxed_force_constant_N_per_m": 188, "ligand's_intrinsic_charge_e": -0.5}], "angles_degrees": {"C–Sc–Cl": [115], "Cl–Sc–Cl": [128]}, "centre's_charge_e": {"intrinsic": 1.28, "Bader": 1.91}, "dipole_moment_D": 3.38, "highest_filled_level_eV": -6.55, "orbital_gap_eV": 4.49, "zero_point_energy_kJ_per_mol": 317.8, "entropy_at_298_K_J_per_mol_K": 435, "strongest_harmonic_infrared_bands_[cm⁻¹,km/mol]": [[363, 74], [463, 168], [506, 74], [2982, 133], [3071, 53]], "atoms_Å": "Sc 0.000 0.000 0.000; C 0.403 0.171 -3.113; C 0.987 -0.398 -1.837; C 1.983 0.582 -1.203; C 1.617 -1.760 -2.037; H -0.064 1.148 -2.962; H 1.173 0.293 -3.890; H -0.360 -0.494 -3.522; H 1.542 1.581 -1.023; H 2.402 0.205 -0.249; H 2.860 0.775 -1.829; H 0.884 -2.475 -2.418; H 2.024 -2.175 -1.111; H 2.439 -1.722 -2.768; Cl 0.373 -1.546 1.676; Cl -1.612 1.653 -0.084"}}, {"species": "ScCl2", "name": "scandium dichloride", "formula": "Cl2Sc", "spin": "doublet", "⟨S²⟩_in_ωB97M-V": 0.751, "starts_relaxed": {"by the learned potential": 8, "by DFT, until clearly higher": 3}, "in_PBE0-D3(BJ)": {"bonds_to_the_centre": [{"ligand": "Cl", "count": 2, "distances_Å": {"Sc–Cl": 2.284}, "bond_order": 0.89, "relaxed_force_constant_N_per_m": 189, "ligand's_intrinsic_charge_e": -0.49}], "angles_degrees": {"Cl–Sc–Cl": [135]}, "centre's_charge_e": {"intrinsic": 0.98, "Bader": 1.46}, "centre's_intrinsic_spin_population": 1.03, "dipole_moment_D": 3.52, "highest_filled_level_eV": -5.46, "orbital_gap_eV": 2.85, "zero_point_energy_kJ_per_mol": 5.2, "entropy_at_298_K_J_per_mol_K": 300, "strongest_harmonic_infrared_bands_[cm⁻¹,km/mol]": [[350, 75], [462, 177]], "atoms_Å": "Sc 0.000 0.000 0.000; Cl 2.242 -0.283 -0.335; Cl -1.872 -0.150 -1.300"}}, {"species": "tBu", "name": "tert-butyl radical", "formula": "C4H9", "smiles": "C[C](C)C", "spin": "doublet", "⟨S²⟩_in_ωB97M-V": 0.754}], "run_times": ["search over shapes, conformers and spins, with the learned potential OrbMol-v2, 3 runs (3 to 16 atoms): 9 to 71 s each on 4 vCPUs (AMD EPYC).", "PBE0-D3(BJ) relaxations and vibrations, in the DFT code (16 atoms): 227 s on 8 vCPUs (AMD EPYC).", "single points in four functionals, with PBE0's charges and bond orders, in the DFT code (16 atoms): 215 s on 8 vCPUs (AMD EPYC).", "PBE0-D3(BJ) relaxations and vibrations, in the DFT code, 2 runs (3 to 13 atoms): 42 to 293 s each on 4 vCPUs (AMD EPYC).", "single points in four functionals, with PBE0's charges and bond orders, in the DFT code, 2 runs (3 to 13 atoms): 39 to 111 s each on 4 vCPUs (AMD EPYC).", "CCSD(T) in a triple-zeta basis, and MP2 in a quadruple-zeta one, in the DFT code (16 atoms): 308 s on 16 vCPUs (AMD EPYC).", "CCSD(T) in a triple-zeta basis, and MP2 in a quadruple-zeta one, in the DFT code (3 atoms): 61 s on 4 vCPUs (AMD EPYC).", "CCSD(T) in a triple-zeta basis, and MP2 in a quadruple-zeta one, in the DFT code (13 atoms): 83 s on 8 vCPUs (AMD EPYC).", "PBE0-D3(BJ) single points of the two unrelaxed fragments, in the DFT code (3 atoms): 12 s on 4 vCPUs (AMD EPYC)."]}